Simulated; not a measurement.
{"formula": "RuSb2", "space_group": "Pnnm", "property": "the elastic constants, and the bulk, shear and Young's moduli, in a hybrid", "method": {"name": "small strains in a hybrid, starting from the crystal as relaxed in r²SCAN0", "program": "dft", "run_in": "r²SCAN0", "as_run": ["The DFT code strained the relaxed crystal in r²SCAN0. Its stresses aren't corrected for its coarse k-mesh, since r²SCAN's gap is so narrow that a strain may close it."], "in_general": "The crystal is strained slightly along each independent direction, in the hybrid that relaxed it and its own magnetic order. Each cell's atoms are relaxed on a coarse k-mesh, and r²SCAN's change of stress on a fine one corrects for that, except in a magnetic or correlated insulator, or where a strain nearly closes r²SCAN's gap. The moduli are Hill's means at 0 K. The DFT code relaxes the crystal and each strained cell's atoms, and gives the stresses. Our own scripts combine them and fit the constants."}, "caution": "Some of these results are doubtful; see the notes after them.", "values": {"bulk_modulus_in_GPa": 141, "shear_modulus_in_GPa": 103, "Young's_modulus_in_GPa": 248}, "structure": {"cell": {"a": 5.916, "b": 6.663, "c": 3.179}, "sites": [["Ru", "2a", 0, 0, 0], ["Sb", "4g", 0.1822, 0.3596, 0]], "relaxed_in": "r²SCAN0", "starting_structure": "a measured one from the Crystallography Open Database"}, "notes_on_the_results": {"notes": ["The DFT code strained the relaxed crystal in r²SCAN0. Its stresses aren't corrected for its coarse k-mesh, since r²SCAN's gap is so narrow that a strain may close it.", "Elastic constants in GPa (atoms relaxed under strains of about 1%, x along a and y in the plane of a and b): C₁₁ = 288, C₁₂ = 95.0, C₁₃ = 85.7, C₂₂ = 329, C₂₃ = 35.0, C₃₃ = 241, C₄₄ = 64.2, C₅₅ = 120, C₆₆ = 139.", "A polycrystal, by Hill's mean: bulk modulus 141 GPa, shear modulus 103 GPa, Young's modulus 248 GPa, Poisson's ratio 0.21."]}, "run_times": {"this_calculation": ["r²SCAN0 relaxation in a fixed cell for the elastic constants, 7 runs (6 atoms, 72 k-points): from 2.7 min (5 steps) to 6.0 min (6 steps) on 16 vCPUs, summing to 27 min."]}}